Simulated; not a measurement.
{"title": "HBr turning AsH₂ into AsH₃, on bare GaAs(110) (after 2 HBr)", "sort": "an anion's removal by an acid", "process": "chemical etching, by neutral molecules or atoms in a vacuum, with no ions, light or solvent", "equation": "*Ga + *AsH₂ + HBr(g) → *Ga–Br + AsH₃(g)", "notation": "A star marks an atom that is bound to the rest of the solid, a dot a dangling bond, and (g) one molecule or atom in the gas. A cation is written with every halogen that touches it, shared ones included, and without its other anions, so that isn't its valence.", "surface": "bare GaAs(110). The surface had already been through *Ga + *As + HBr(g) → *Ga–Br + *As–H. Then came *Ga + *AsH + HBr(g) → *Ga–Br + *AsH–H. Each earlier step gave the lowest such product that a search found, whatever its barrier.", "molecules": ["HBr, hydrogen bromide"], "series": [{"series": "A molecule parts over two of the surface's atoms (the etchant: HBr; the proton's relay: none; the earlier steps: 2 × HBr on one anion; the atoms to which its halves are drawn: a cation and AsH₂)", "what_changes": "the surface and its site", "here": "bare GaAs(110); Ga and AsH₂"}, {"series": "A molecule parts over two of the surface's atoms (the etchant: HX; the proton's relay: none; the surface: bare GaAs(110); the earlier steps: 2 × HX on one As; the atoms to which its halves are drawn: Ga and AsH₂)", "what_changes": "the halogen X", "here": "Br"}], "method": {"slab": "The slab was cut from the bulk crystal, with 5 atomic layers and a bare, relaxed back. The lowest 2 are held. For this record DFT relaxed all but the 24 held atoms of the slab's 64 (Ga₃₀As₃₀H₂Br₂), in a periodic cell of 11.98 by 11.30 Å at 90° (1.35 nm²) that is 25 Å high. The cell's sides and the held atoms' places were set beforehand, with our DFT code, another plane-wave PAW code.", "dft": "Plane-wave PAW DFT in VASP 6.6.1, with a cutoff of 500 eV, a 2×2 mesh of k-points shifted from Γ by 0.5 and 0.5 of a step, Gaussian smearing of 0.01 eV and a dipole correction. Each gas is one molecule in a box, at the same cutoff. The PAW datasets are VASP's As_GW, As_d, Br_GW, Ga_d and H_GW, whose projectors are applied in real space on slabs. Of an element's two, the one with the d shell as valence is for its atoms in the bonds that the search named, those that leave, those bound to N, O or F before the step, and a gas's. Structures were converged on r²SCAN+rVV10's own forces, to 0.045 eV/Å unless a doubt says otherwise, by our optimiser, in which a learned potential only chooses the next point. Each energy is then a single point from a fresh start, with its total moment held at a whole number. Where a closed shell on a slab had orbitals that polarise easily, or a narrow gap, a start with opposed moments was tried too, and a triplet if that won, if the gap was narrow or, in r²SCAN+rVV10, if one atom had filled and empty levels close together. A molecule with a small gap was tried at other total moments. Other methods began from r²SCAN+rVV10's moments, and on a slab kept an open shell's total. The lowest state is given, and that search can miss a lower one. The values in HSE06-D3(BJ), rev-vdW-DF2 and RPBE are such single points on r²SCAN+rVV10's structures, and not those methods' own minima or saddles. RPBE has no dispersion term, so can put a state that dispersion binds, as it does a large adsorbed molecule, far too high. Short launches in RPBE start each run, seed its spins, and print the charges of r²SCAN+rVV10's orbitals, which they then hold still. Their energies and forces, of which VASP can warn, aren't used. HSE06's exact exchange is on VASP's coarser grid (PRECFOCK = Fast), which by an estimate puts about 1% of such cases off by 0.02 to 0.05 eV, or over 10% of a small value.", "search": "Paths were searched with the potential PET-MAD (PET-MAD-S 1.6, learned from r²SCAN without spin), with D3(BJ) added. From 3 choices of reacting atoms it relaxed 112 poses with the bonds half made, tried to climb from 17 of them to saddles, and drove the bonds from 10 other starts, and found 4 paths, repeats included. The choices were of these sorts: over two bonded atoms; over two atoms that aren't bonded. 3 of the lowest paths were then tried in DFT. The record gives one that runs downhill from the gas if there is one, and otherwise the lowest, preferring those without side reactions. Each saddle has a negative curvature in DFT, and was followed down on both sides. A lower path, or another reaction altogether, may exist. Any barrier between the gas and the path's start wasn't searched for in DFT. Beside those counts, a second search from 34 new starts, with another learned potential, offered DFT two further paths. The path that is given came from it. The lowest product was also sought by a second search, from new starts.", "zero_point_terms": "They are harmonic, from the vibrations of 13 atoms at and around the reacting bonds, with all the others held. DFT's are from central differences of 0.03 Å, which soften the turning of an X–H, so that a free H₂'s or HF's reads up to about 200i cm⁻¹. "}, "known_errors": ["This sort of step hasn't been checked against measurements. Where 17 saddles from the same search were set against experiments, mostly for small molecules on silicon and metals, r²SCAN+rVV10's energy from the gas was off by 0.38 eV on average (70% of their mean size), and too low in 16. These checks, and any counts of repeated searches, are from calculations in our DFT code, another code. The quickest 26 of 28 steps that were searched afresh in both codes had the same sort of outcome, though in one a search found only a part of the path. Their r²SCAN+rVV10 barriers and other energies differed by a mean 0.018 eV (under 2%), and by at most 0.05 eV but for two reaction energies (0.13 and 0.28 eV), whose searches probably found different products. The other 2 weren't compared.", "In a random 44 steps with a whole barrier, a harder search from another seed moved that by a mean 0.04 eV (3%), and lowered no highest saddle by over 0.05 eV, but in two it found only a barrier 0.3 or 0.5 eV (5 or 48%) higher. Of eight with a partial or stray path, it lowered one by 1.05 eV (75% of those barriers' mean). Of 11 with no barrier, it gave a saddle in one. ", "Energies are electronic ones, extrapolated to no smearing, with no zero-point, thermal or entropy terms and no spin–orbit coupling. They hold for this slab and coverage, and the slab's size wasn't varied for this case.", "A surface that earlier steps prepared may not be in its lowest form. "], "doubts": ["Some of these results are doubtful; see the notes after them."], "reacting_bonds": {"mechanism_searched": "The molecule's Br goes to Ga. Its H goes to AsH₂, which leaves as AsH₃.", "site_and_mechanism": "over two atoms that aren't bonded", "bonds_to_form": ["Ga52–Br65", "As55–H66"], "bonds_to_break": ["Br65–H66"], "bonds_free_to_break_or_stay": ["As55–Ga51"]}, "outcome": "One saddle was found on the path. The step's largest rise is from the path's end to the products apart.", "values": [{"quantity": "barrier", "definition": "The energy of the saddle less that of the adsorbed complex. The path itself starts 0.37 eV above the latter, and no barrier between those two was calculated.", "eV": {"r²SCAN+rVV10": 0.44, "HSE06-D3(BJ)": 0.46, "rev-vdW-DF2": 0.43, "RPBE": 0.32}, "agreement": "The slab's 3 methods with dispersion span 0.03 eV, or 7% of r²SCAN+rVV10's value.", "zero_point_term_to_add_eV": {"r²SCAN+rVV10": -0.03}}, {"quantity": "saddle's energy from the gas", "definition": "The energy of the saddle less that of the reactants apart. It's negative where the saddle lies below the gas's level.", "eV": {"r²SCAN+rVV10": -0.24, "HSE06-D3(BJ)": -0.29, "rev-vdW-DF2": -0.22, "RPBE": 0.25}, "agreement": "The slab's 3 methods with dispersion agree on the sign, and span 0.07 eV, or 29% of r²SCAN+rVV10's value. RPBE, without dispersion, has the opposite sign to r²SCAN+rVV10.", "zero_point_term_to_add_eV": {"r²SCAN+rVV10": -0.01}}, {"quantity": "reverse barrier", "definition": "The energy of the saddle less that of the path's end.", "eV": {"r²SCAN+rVV10": 0.95, "HSE06-D3(BJ)": 1.02, "rev-vdW-DF2": 0.83, "RPBE": 0.79}, "agreement": "The slab's 3 methods with dispersion span 0.19 eV, or 20% of r²SCAN+rVV10's value.", "zero_point_term_to_add_eV": {"r²SCAN+rVV10": -0.1}}, {"quantity": "largest rise", "definition": "Each method's own largest rise from one state to a later one, between the reactants and the products, among the states that it calculated. In r²SCAN+rVV10 it's from the path's end to the products apart. In r²SCAN+rVV10 its surface after the step lies 0.45 eV above the lowest product found, so a better way to the gas may need up to that much less.", "eV": {"r²SCAN+rVV10": 1.03, "HSE06-D3(BJ)": 1.22, "rev-vdW-DF2": 0.84, "RPBE": 0.32}, "agreement": "The slab's 3 methods with dispersion span 0.38 eV, or 37% of r²SCAN+rVV10's value.", "zero_point_term_to_add_eV": {"r²SCAN+rVV10": -0.07}}, {"quantity": "adsorption energy", "definition": "The energy of the adsorbed complex less that of the reactants apart. It's negative where the gas binds, before it reacts. Only places near the reacting sites were searched.", "eV": {"r²SCAN+rVV10": -0.68, "HSE06-D3(BJ)": -0.75, "rev-vdW-DF2": -0.65, "RPBE": -0.07}, "agreement": "The slab's 3 methods with dispersion agree on the sign, and span 0.10 eV, or 15% of r²SCAN+rVV10's value. RPBE, without dispersion, has the same sign as r²SCAN+rVV10.", "zero_point_term_to_add_eV": {"r²SCAN+rVV10": 0.02}}, {"quantity": "reaction energy", "definition": "The energy of the products apart less that of the reactants apart. It's negative where the step releases energy. The surface after was relaxed from this path's end, and may not be in its lowest form.", "eV": {"r²SCAN+rVV10": -0.16, "HSE06-D3(BJ)": -0.09, "rev-vdW-DF2": -0.21, "RPBE": -0.27}, "agreement": "The slab's 3 methods with dispersion agree on the sign, and span 0.12 eV, or 75% of r²SCAN+rVV10's value. RPBE, without dispersion, has the same sign as r²SCAN+rVV10.", "zero_point_term_to_add_eV": {"r²SCAN+rVV10": 0.02}}, {"quantity": "reaction energy to the lowest product found", "definition": "The same equation's energy, to the lowest product of a separate search over sites and conformers, which a learned potential proposed and DFT relaxed. No path to that product was calculated. This case's series take this value. Its route or site: over two bonded atoms. In it Ga51 is bonded to Br65, As57, As45 and Br63; Br65 is bonded to Ga51.", "eV": {"r²SCAN+rVV10": -0.61, "HSE06-D3(BJ)": -0.54, "rev-vdW-DF2": -0.59, "RPBE": -0.61}, "agreement": "The slab's 3 methods with dispersion agree on the sign, and span 0.07 eV, or 11% of r²SCAN+rVV10's value. RPBE, without dispersion, has the same sign as r²SCAN+rVV10."}, {"quantity": "reaction energy before anything leaves", "definition": "The energy of the path's end less that of the reactants apart.", "eV": {"r²SCAN+rVV10": -1.19, "HSE06-D3(BJ)": -1.31, "rev-vdW-DF2": -1.05, "RPBE": -0.55}, "agreement": "The slab's 3 methods with dispersion agree on the sign, and span 0.26 eV, or 22% of r²SCAN+rVV10's value. RPBE, without dispersion, has the same sign as r²SCAN+rVV10.", "zero_point_term_to_add_eV": {"r²SCAN+rVV10": 0.09}}, {"quantity": "desorption energy of what leaves", "definition": "The energy of the products apart less that of the path's end. It includes the surface's relaxation afterwards, and no barrier to it was searched for. In r²SCAN+rVV10 its surface after the step lies 0.45 eV above the lowest product found, so a better way to the gas may need up to that much less.", "eV": {"r²SCAN+rVV10": 1.03, "HSE06-D3(BJ)": 1.22, "rev-vdW-DF2": 0.84, "RPBE": 0.28}, "agreement": "The slab's 3 methods with dispersion agree on the sign, and span 0.38 eV, or 37% of r²SCAN+rVV10's value. RPBE, without dispersion, has the same sign as r²SCAN+rVV10.", "zero_point_term_to_add_eV": {"r²SCAN+rVV10": -0.07}}], "rate_constants": {"about": "log₁₀ of rates in s⁻¹ over one saddle at one site, by harmonic transition-state theory. Each takes its method's energies, and r²SCAN+rVV10's quantum vibrations of the atoms that the zero-point terms cover, with those under 50 cm⁻¹ raised to that. The spread is that of the methods with dispersion. It isn't the whole error, since tunnelling, other paths, anharmonic motion and the other atoms' entropy are left out. None is given where a barrier is too low for the theory, or from a molecule that the method binds by under 3kT. They haven't been checked against measurements, and aren't rates of growth or etching.", "tables": [{"of": "From the gas over the saddle. It's for a free site and an ideal gas at 1 Torr, and holds while adsorbed molecules mostly desorb again. None is given where they would mostly fill the site.", "rates": [{"celsius": 250, "log10_per_second": {"r²SCAN+rVV10": 4.5, "HSE06-D3(BJ)": null, "rev-vdW-DF2": 4.3, "RPBE": -0.2}}, {"celsius": 600, "log10_per_second": {"r²SCAN+rVV10": 3.7, "HSE06-D3(BJ)": 4.0, "rev-vdW-DF2": 3.6, "RPBE": 0.9}, "spread_in_decades": 0.4}]}, {"of": "From the adsorbed complex over the saddle. The molecule can desorb instead, so this doesn't rank gases by how readily they react. Another stretch of the step rises by more than this barrier, so the whole step can be slower.", "rates": [{"celsius": 25, "log10_per_second": {"r²SCAN+rVV10": 5.1, "HSE06-D3(BJ)": 4.9, "rev-vdW-DF2": 5.4, "RPBE": null}, "spread_in_decades": 0.5}, {"celsius": 250, "log10_per_second": {"r²SCAN+rVV10": 8.1, "HSE06-D3(BJ)": 8.0, "rev-vdW-DF2": 8.3, "RPBE": null}, "spread_in_decades": 0.3}, {"celsius": 600, "log10_per_second": {"r²SCAN+rVV10": 9.8, "HSE06-D3(BJ)": 9.7, "rev-vdW-DF2": 9.9, "RPBE": null}, "spread_in_decades": 0.2}]}, {"of": "Backwards from the path's end over the saddle. The molecule can desorb instead, so this doesn't rank gases by how readily they react.", "rates": [{"celsius": 25, "log10_per_second": {"r²SCAN+rVV10": -2.1, "HSE06-D3(BJ)": -3.3, "rev-vdW-DF2": 0.0, "RPBE": 0.6}, "spread_in_decades": 3.3}, {"celsius": 250, "log10_per_second": {"r²SCAN+rVV10": 4.1, "HSE06-D3(BJ)": 3.5, "rev-vdW-DF2": 5.3, "RPBE": 5.7}, "spread_in_decades": 1.8}, {"celsius": 600, "log10_per_second": {"r²SCAN+rVV10": 7.5, "HSE06-D3(BJ)": 7.1, "rev-vdW-DF2": 8.2, "RPBE": null}, "spread_in_decades": 1.1}]}]}, "states": {"about": "All of these are r²SCAN+rVV10's, unless a key names another method. An atom's number is its place in the cell, and a bonded neighbour is any atom within about 1.3 times the sum of the covalent radii, which at a saddle can be a mere contact. Energies count from the surface before the step, with any arriving gas far away. An imaginary wavenumber is from DFT's curvature along a direction that the optimiser's model gave, so its size is roughly a lower limit. Stiff vibrations are the harmonic ones above 1300 cm⁻¹, of the atoms around the reacting bonds alone. A slab's gap and edges are those of the whole thin slab at its k-points, surface states and underside included, so they aren't the material's own. Those points omit Γ, so they can overstate even the slab's gap, and serve only to compare states. Where a molecule has no bound empty level, its LUMO is a state of its box. The dipole is the whole cell's, and is positive where its positive end is on top. Bader's charges are from VASP's smooth valence density, in basins that critic2 found, and in tests lay up to 0.23 e from those of our DFT code (about 6% of Si's, and 10% of H's). ", "in_order": [{"state": "the surface before the step", "is": "a minimum", "lengths_Å": {"As55–Ga51": 2.44}, "stiff_vibrations_per_cm": [2128, 2148], "bonded_neighbours_Å": {"Ga51": "As57 2.43, As55 2.44, As45 2.45, Br63 2.84", "Ga52": "As56 2.41, As58 2.42, As46 2.42", "As55": "H64 1.53, H62 1.53, Ga51 2.44"}, "bader_charges_e": {"Ga51": 0.72, "Ga52": 0.64, "As55": 0.33}, "gap_eV": {"r²SCAN+rVV10": 1.71, "HSE06-D3(BJ)": 2.07}, "band_edges_from_the_vacuum_eV": {"r²SCAN+rVV10": {"highest_filled": -5.82, "lowest_empty": -4.11}, "HSE06-D3(BJ)": {"highest_filled": -6.02, "lowest_empty": -3.95}}, "dipole_e_Å": -0.23}, {"state": "the arriving gas", "is": "a molecule of HBr", "lengths_Å": {"Br65–H66": 1.42}, "stiff_vibrations_per_cm": [2650], "bonded_neighbours_Å": {"Br65": "H66 1.42", "H66": "Br65 1.42"}, "bader_charges_e": {"Br65": -0.13, "H66": 0.13}, "homo_lumo_gap_eV": {"r²SCAN+rVV10": 6.77, "HSE06-D3(BJ)": 7.31}}, {"state": "the adsorbed complex", "is": "a minimum off the path, the lowest that was found with the gas whole, which may lie at another site", "energy_eV": -0.68, "lengths_Å": {"Br65–H66": 1.52, "Br65–Ga53": 2.71, "H66–Br61": 2.06}, "stiff_vibrations_per_cm": [1645, 2133, 2148], "bonded_neighbours_Å": {"Ga53": "As57 2.43, As59 2.44, As47 2.47, Br65 2.71", "Br61": "Ga49 2.41", "Br65": "H66 1.52, Ga53 2.71", "H66": "Br65 1.52"}, "bader_charges_e": {"Ga53": 0.73, "Br61": -0.5, "Br65": -0.27, "H66": 0.25, "sum over the atoms from the gas": -0.03}, "gap_eV": {"r²SCAN+rVV10": 1.71, "HSE06-D3(BJ)": 2.08}, "dipole_e_Å": -0.1, "other_bonds_since_the_reactants": "Ga53–Br65 formed"}, {"state": "the path's start", "is": "a minimum", "energy_eV": -0.31, "lengths_Å": {"Ga52–Br65": 3.48, "As55–H66": 2.51, "Br65–H66": 1.46, "As55–Ga51": 2.45}}, {"state": "the saddle", "is": "a saddle", "energy_eV": -0.24, "lengths_Å": {"Ga52–Br65": 2.82, "As55–H66": 1.93, "Br65–H66": 1.65, "As55–Ga51": 2.51}, "angles_deg": {"H66–Br65–Ga52": 79, "Br65–H66–As55": 176, "Ga51–As55–H66": 140}, "imaginary_wavenumber_per_cm": 217, "stiff_vibrations_per_cm": [2181, 2203], "bonded_neighbours_Å": {"Ga51": "As45 2.41, As57 2.42, As55 2.51, Br63 2.88", "Ga52": "As56 2.43, As58 2.43, As46 2.50, Br65 2.82", "As55": "H64 1.51, H62 1.52, H66 1.93, Ga51 2.51", "Br65": "H66 1.65, Ga52 2.82", "H66": "Br65 1.65, As55 1.93"}, "bader_charges_e": {"Ga51": 0.74, "Ga52": 0.72, "As55": 0.33, "Br65": -0.38, "H66": 0.2}, "gap_eV": {"r²SCAN+rVV10": 1.71, "HSE06-D3(BJ)": 2.08}, "dipole_e_Å": -0.19}, {"state": "the path's end", "is": "a minimum", "energy_eV": -1.19, "lengths_Å": {"Ga52–Br65": 2.37, "As55–H66": 1.5, "Br65–H66": 4.67, "As55–Ga51": 2.57}, "stiff_vibrations_per_cm": [2218, 2266, 2276], "bonded_neighbours_Å": {"Ga51": "As57 2.39, As45 2.39, As55 2.57, Br63 2.64", "Ga52": "Br65 2.37, As56 2.45, As58 2.47, As46 2.47", "As55": "H66 1.50, H64 1.50, H62 1.50, Ga51 2.57", "Br65": "Ga52 2.37", "H66": "As55 1.50"}, "bader_charges_e": {"Ga51": 0.77, "Ga52": 0.85, "As55": 0.71, "Br65": -0.59, "H66": -0.14}, "gap_eV": {"r²SCAN+rVV10": 1.67, "HSE06-D3(BJ)": 2.04}, "dipole_e_Å": -0.04}, {"state": "the surface after the step", "is": "a minimum", "lengths_Å": {"Ga52–Br65": 2.36}, "bonded_neighbours_Å": {"Ga51": "As57 2.35, As45 2.36, Br63 2.57", "Ga52": "Br65 2.36, As56 2.45, As58 2.47, As46 2.48", "Br65": "Ga52 2.36"}, "bader_charges_e": {"Ga51": 0.73, "Ga52": 0.85, "Br65": -0.57}, "gap_eV": {"r²SCAN+rVV10": 1.6, "HSE06-D3(BJ)": 1.98}, "band_edges_from_the_vacuum_eV": {"r²SCAN+rVV10": {"highest_filled": -6.06, "lowest_empty": -4.46}, "HSE06-D3(BJ)": {"highest_filled": -6.28, "lowest_empty": -4.3}}, "dipole_e_Å": -0.49}, {"state": "the leaving gas", "is": "a molecule of AsH₃", "lengths_Å": {"As55–H66": 1.52}, "stiff_vibrations_per_cm": [2181, 2198, 2200], "bonded_neighbours_Å": {"As55": "H62 1.52, H64 1.52, H66 1.52", "H66": "As55 1.52"}, "bader_charges_e": {"As55": 0.73, "H66": -0.24}, "homo_lumo_gap_eV": {"r²SCAN+rVV10": 6.76, "HSE06-D3(BJ)": 6.84}}]}, "structures": {"about": "Positions in Å of the reacting groups and the atoms that hold them, with the vacuum along +z. The minima and saddles are r²SCAN+rVV10's. The slab is periodic in its plane, so two bonded atoms may be printed a cell apart.", "the path's start": "As45 7.99 -1.42 12.24; As46 8.03 -7.07 12.28; Ga51 8.37 -0.18 14.30; Ga52 7.99 -5.22 13.89; As55 8.02 -1.48 16.35; As56 5.97 -4.05 14.48; As57 9.99 1.61 14.50; As58 10.02 -4.04 14.44; H62 9.33 -0.94 16.91; Br63 6.00 1.44 14.16; H64 7.21 -0.38 17.02; Br65 7.97 -5.30 17.37; H66 7.90 -3.89 17.04", "the saddle": "As45 7.99 -1.46 12.18; As46 8.04 -7.03 12.38; Ga51 8.39 -0.26 14.24; Ga52 8.00 -5.20 14.08; As55 8.10 -1.78 16.22; As56 5.93 -3.99 14.44; As57 9.98 1.54 14.54; As58 10.09 -3.99 14.38; H62 9.28 -1.26 17.00; Br63 6.02 1.38 14.17; H64 7.05 -1.02 17.01; Br65 8.03 -5.29 16.90; H66 8.02 -3.67 16.63", "the path's end": "As45 7.97 -1.47 12.19; As46 8.04 -7.01 12.27; Ga51 8.31 0.07 13.99; Ga52 7.98 -5.50 14.22; As55 7.92 -1.07 16.25; As56 6.00 -4.08 14.49; As57 10.03 1.64 14.50; As58 9.96 -4.05 14.47; H62 9.23 -1.37 16.93; Br63 6.05 1.43 14.12; H64 7.29 -0.18 17.29; Br65 7.93 -6.95 16.10; H66 7.17 -2.36 16.44"}, "notes_on_the_results": {"doubts": ["In the adsorbed complex, from which the barrier counts, the gas is bonded to Ga53 and not to the reacting site. It binds there by 0.68 eV in r²SCAN+rVV10, so much of that value may be its release, and not the reaction's own barrier."]}, "run_times": ["search for the lowest product with the learned potential PET-MAD and D3(BJ), 3 runs (62 to 66 atoms): 105 to 160 s each on 16 vCPUs (AMD EPYC, Intel Xeon).", "r²SCAN+rVV10 relaxation in VASP, with the learned potential PET-MAD choosing the steps, 16 runs (60 to 66 atoms): 400 to 2,213 s each on 32 vCPUs (AMD EPYC, Intel Xeon).", "r²SCAN+rVV10 single point in VASP, after a rough start in RPBE, 19 runs (60 to 66 atoms): 331 to 740 s each on 32 vCPUs (AMD EPYC, Intel Xeon).", "r²SCAN+rVV10 relaxation of a molecule in VASP, with the learned potential PET-MAD choosing the steps, 3 runs (2 to 4 atoms): 61 to 141 s each on 8 vCPUs (AMD EPYC, Intel Xeon).", "r²SCAN+rVV10 single point of a molecule in VASP, after a rough start in RPBE, 3 runs (2 to 4 atoms): 83 to 106 s each on 8 vCPUs (AMD EPYC).", "relaxations with the learned potential PET-MAD and D3(BJ), 2 runs (62 to 64 atoms): 94 to 96 s each on 8 vCPUs (AMD EPYC).", "search for the step's paths with the learned potential PET-MAD and D3(BJ) (66 atoms): 736 s on 16 vCPUs (AMD EPYC).", "starts for a second search with the learned potential PET-MAD and D3(BJ) (66 atoms): 191 s on 8 vCPUs (AMD EPYC).", "searches for saddles and their ends with a learned potential, and not DFT (66 atoms): 39 s on one shared H100.", "single points on a second search's paths with the learned potential PET-MAD and D3(BJ) (66 atoms): 90 s on 4 vCPUs (AMD EPYC).", "r²SCAN+rVV10 search for saddles and their ends in VASP, with the learned potential PET-MAD choosing the steps (66 atoms): 5,896 s on 32 vCPUs (Intel Xeon).", "first guesses at the step's saddles with the learned potential PET-MAD and D3(BJ) (66 atoms): 222 s on 16 vCPUs (AMD EPYC).", "relaxations with a learned potential, and not DFT (62 atoms): 5 s on one shared H100.", "checks of the proposed structures with the learned potential PET-MAD and D3(BJ) (66 atoms): 29 s on 8 vCPUs (AMD EPYC).", "rev-vdW-DF2 single point in VASP, after a rough start in RPBE, 6 runs (62 to 66 atoms): 252 to 351 s each on 32 vCPUs (AMD EPYC, Intel Xeon).", "RPBE single point in VASP, after a rough start in RPBE, 6 runs (62 to 66 atoms): 181 to 275 s each on 32 vCPUs (AMD EPYC, Intel Xeon).", "HSE06-D3(BJ) single point in VASP, after a rough start in RPBE, 6 runs (62 to 66 atoms): 1,605 to 3,755 s each on 32 vCPUs (AMD EPYC, Intel Xeon).", "rev-vdW-DF2 single point of a molecule in VASP, after a rough start in RPBE, 2 runs (2 to 4 atoms): 32 to 37 s each on 8 vCPUs (AMD EPYC, Intel Xeon).", "RPBE single point of a molecule in VASP, after a rough start in RPBE, 2 runs (2 to 4 atoms): 15 to 18 s each on 8 vCPUs (AMD EPYC, Intel Xeon).", "HSE06-D3(BJ) single point of a molecule in VASP, after a rough start in RPBE, 2 runs (2 to 4 atoms): 23 s each on 8 vCPUs (AMD EPYC, Intel Xeon).", "r²SCAN+rVV10 force constants by finite differences in VASP, 5 runs (62 to 66 atoms): 8,579 to 21,013 s each on 32 vCPUs (AMD EPYC, Intel Xeon).", "r²SCAN+rVV10 force constants by finite differences in VASP, 2 runs (2 to 4 atoms): 238 to 602 s each on 8 vCPUs (AMD EPYC, Intel Xeon)."]}